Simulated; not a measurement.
{"formula": "PtS2", "space_group": "P-3m1", "property": "point defect", "of": {"defect": "interstitial S"}, "method": {"name": "HSE06 supercell at one k-point, with the atoms held where r²SCAN+rVV10 left them after a search in PBEsol, and corrected for its size", "program": "VASP 6.6.1, with our DFT code for the band gap and the permittivities, and pydefect 0.10.1 for the correction"}, "notes": ["Charges from 0 to −2 were calculated, in a supercell of 54 atoms whose images lie 10.7 Å apart. There, at one mean-value k-point, away from Γ, VASP relaxed twelve defect structures with PBEsol, and then, with r²SCAN+rVV10, the best at each charge that the defect held. A relaxation stops, often at its first step in the second functional, once it is predicted to gain under 4 meV more in the first or 8 meV in the second, and that gain is counted. One that runs out of steps may have up to 50 meV left. The size correction (after Kumagai and Oba) uses a static permittivity of 9.8 to 19.3 by axis.", "Only the nearest neighbours are listed, so longer bonds may be left out."], "caution": "The crystal's structure or ground state is in some doubt; see the notes after the results.", "values": {"host_band_gap_eV": 1.22, "stable_charges": [0], "further_charges_may_be_stable": true, "transition_levels": []}, "structure": {"cell": {"a": 3.552, "c": 5.128}, "sites": [["Pt", "1a", 0, 0, 0], ["S", "2d", "1/3", "2/3", 0.2391]], "relaxed_in": "r²SCAN+rVV10", "starting_structure": "a calculated one from the Open Quantum Materials Database"}, "ground_state": {"method": "r²SCAN+rVV10", "program": "our DFT code", "energy_above_hull_meV_per_atom": 0, "magnetic_order": "none"}, "notes_on_the_results": {"notes": ["VASP then ran HSE06 on one of the defect's structures and on the perfect cell, with the atoms held. Those are the states that were stable in r²SCAN or might become so, and the hybrid hasn't tested any other charge. The valence-band top is the perfect cell's highest level, moved by r²SCAN's step from its k-point to the true top, and the gap of 1.2 eV is HSE06's by our DFT code. These values leave out spin–orbit coupling, which widens the ground state's gap by 0.05 eV.", "The defect is neutral at every Fermi level, with no level found in the gap. No positive state was found to be stable in the gap. No negative state was found to be stable in the gap.", "Counting from the valence-band top, the study from r²SCAN+rVV10's energies, in the same gap, has no level in the gap.", "At a charge of 0, it has 1 S at 1.94 Å and 1 Pt at 2.24 Å.", "No run was made at a positive charge, since the search stops where PBEsol shows no level of the defect's own for more holes, so such a state isn't ruled out.", "The remaining notes are on the crystal's structure and ground state.", "The crystal's relaxation began in space group C2/m with 3 atoms in the primitive cell, and ended within 0.03 Å of the higher symmetry of space group P-3m1.", "At its size, the gap in r²SCAN+rVV10 is typically 20 to 40% too narrow, by our tests, and can be under half the real one."], "on_the_method": {"known_error": "This sort of defect wasn't checked systematically, but donors' levels deeper than 0.1 eV were 0.3 eV from measured ones on average, and anion vacancies' 0.5 eV."}}, "run_times": {"this_property": ["Our DFT code, r²SCAN single point, 2 runs (3 atoms): 4 s (240 k-points) and 8 s (864 k-points) on 4 vCPUs.", "Our DFT code, r²SCAN single point with band energies, 3 runs (3 atoms, 450 k-points): from 4 s (bands at 47 k-points) to 7 s (bands at 232 k-points) on 4 vCPUs, summing to 15 s.", "Our DFT code, HSE06 single point with band energies (3 atoms, 288 k-points, bands at 3 k-points): 12 s on 16 vCPUs (AMD EPYC).", "Our DFT code, HSE06 single point (3 atoms, 288 k-points): 9 s on 16 vCPUs (Intel Xeon).", "Our DFT code, r²SCAN single point with band energies (3 atoms, 384 k-points, bands at 4 k-points): 4 s on 4 vCPUs (Intel Xeon).", "Our DFT code, r²SCAN DFPT Γ-point phonons, permittivity and Born charges with their ground state (3 atoms, 450 k-points, 1,323-point k-mesh for the density and further k-points of its own for the field's response): 48 s on 4 vCPUs (Intel Xeon).", "pydefect, finite-size charge corrections, 6 runs: 2 s each on 4 vCPUs (Intel Xeon), summing to 12 s.", "Its runs, timed or not, include those on the perfect crystal, and the semilocal search for the defect's structures."]}}